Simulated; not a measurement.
{"step": "Si(CH3)(OCH(CH2N(CH3)2)(CH3))* → dmap* + SiCH3*", "abbreviations": {"dmap": "1-dimethylamino-2-propoxide, C5H12NO"}, "face": "Ni(111)", "about": "Part of a network of reactions for the thermal atomic layer deposition of Ni on itself. The slab was cut from the crystal at rev-vdW-DF2's lattice (a = 3.497 Å), and is 6.1 Å thick, with its lowest 50% of atoms held. It's a magnet in rev-vdW-DF2, with up to 0.7 μB on an atom, and the learned potentials that proposed its structures take no spin. In rev-vdW-DF2's tests of this slab with Cl, CO and an adatom, a finer k-mesh than the energies' moved an energy of adsorption by up to 0.01 eV (0.8%), a wider cell (where the site was the same) by 0.007 eV (0.4%), and more held layers by 0.01 eV (0.6%), where the percentages are of those energies' mean size. r²SCAN+rVV10 makes the clean slab a stronger magnet than rev-vdW-DF2 does (0.81 μB an atom against 0.65), and can stand apart on it: counted from CH₄ and H₂, it puts a C atom 0.48 eV higher, against at most 0.13 on the pure metals without spin.", "method": "Plane-wave PAW DFT in our DFT code. rev-vdW-DF2 made the structures and vibrations, from starts that learned potentials proposed, and r²SCAN+rVV10, optB88-vdW and RPBE are single points on those structures. optB88-vdW is close kin to rev-vdW-DF2, so their agreement shows little, and RPBE has no dispersion, so it binds large fragments too weakly. A star marks what is adsorbed. Each fragment is alone in its cell on a clean face, where a film that grows is crowded and rough. Energies are electronic, with no zero-point energy unless they say so. The slab is Ni64, with its lowest 32 atoms held, in a cell of 0.85 nm² by 25 Å, with a dipole correction. Its k-mesh is 2×2 shifted for structures and 3×3 shifted for energies, which are extrapolated from a Gaussian smearing of 0.2 eV. Each energy had a search for lower electronic states. rev-vdW-DF2's also tested for a magnet, and the other methods have spin only where it found one. Wavenumbers are with the slab held still, so by the reduced mass the stretch of a bond to one of its atoms is too low, by up to about half where that atom is much the lighter. Reactants and products are each at their lowest found, and apart, from runs that aren't among those timed here. Atoms count as bonded within 1.22 times the sum of their covalent radii plus 0.1 Å, and hollows of different stacking aren't told apart.", "search": "The learned potential PET-MAD began 18 scans and 40 guesses with the bonds half made, and refined the lowest, which it also tried at 24 other places. Another learned potential climbed from 32 copies of the lowest tops. DFT tried 4 of the lowest paths, and a lower one may exist. Moves between sites and conformers are taken to be faster than the step. One calculator jumped between all these structures, which is the likely cause of any warning on its trajectory's energy.", "known_errors": ["Against 15 barriers of small molecules on Ru, Rh, Ir and NiAl, derived from measurements (three are those of functionals that match molecular beams, one of them RPBE), the mean absolute error was 0.41 eV (46% of the mean size) in rev-vdW-DF2, 0.50 (55%) in r²SCAN+rVV10, 0.35 (39%) in optB88-vdW and 0.16 (18%) in RPBE. On average rev-vdW-DF2 put the 7 from the gas 0.56 eV (77%) too low, the 5 splittings on the surface 0.29 eV (31%) too low and the 3 recombinations 0.28 eV (22%) too high. In rev-vdW-DF2, 29 differences between them of over 0.2 eV (0.87 on average) were 58% off, and 86% had the right sign. So rev-vdW-DF2 missed our pass mark (0.2 eV and 25%, with differences under 50% off and 85% right in sign). RPBE met it. Trends between faces are barely tested. No measured case had a halogen, a precursor or a large ligand, or was on Mo or a silicide.", "A random 162 steps were searched again on PET-MAD alone, about three times as hard and from another seed. In rev-vdW-DF2 its top was over 0.1 eV lower (about 14% of a typical barrier) in 24, and that much higher in 11. Only 10 of the lower ones were converged saddles that lead to the products, and those were at most 0.5 eV lower.", "As a test of the program alone, VASP made r²SCAN+rVV10 single points on the same structures for 1099 steps of smaller fragments without spin. Its barriers differed from our DFT code's by a mean 0.004 eV (0.6% of their mean size), and by at most 0.03."], "outcome": "The top is a saddle that was converged on DFT's forces, with a negative curvature along its mode. DFT relaxations from its two sides gave the structures before and after it. Those could stop at 0.05 eV/Å, so either may be a shelf and no true minimum.", "top_above_the_reactants_eV": {"rev-vdW-DF2": 0.91, "r²SCAN+rVV10": 0.74, "optB88-vdW": 0.92, "RPBE": 1.01, "range": "0.27 eV, 30% of their mean size (0.18 eV without RPBE)"}, "reaction_energy_eV": {"rev-vdW-DF2": 0.11, "r²SCAN+rVV10": -0.17, "optB88-vdW": 0.17, "RPBE": 0.15, "range": "0.34 eV, 227% of their mean size (0.34 eV without RPBE)", "signs": "differ"}, "rates": {"about": "By transition-state theory, at kT/h over the highest in free energy of the top and the two sides, with no tunnelling, diffusion or count of equivalent paths. Where two fragments meet, a constant is per site, and is to be multiplied by both coverages. The adsorbate's atoms vibrate harmonically on a rigid slab, with imaginary modes and those under 50 cm⁻¹ raised to that, which understates the entropy of what is loosely bound.", "°C": [200, 300, 400], "forward": {"rev-vdW-DF2_zero_point_change_to_the_top_eV": -0.04, "rev-vdW-DF2_prefactor_over_the_top_at_300_°C_per_s": "7.0e+12", "log10_rate_constant_per_s": {"rev-vdW-DF2": [3.5, 5.2, 6.4], "r²SCAN+rVV10": [5.3, 6.7, 7.6], "optB88-vdW": [3.4, 5.1, 6.3], "RPBE": [2.4, 4.3, 5.6], "range": [2.9, 2.4, 2.0], "range_without_RPBE": [1.9, 1.6, 1.3]}}, "backward": {"rev-vdW-DF2_zero_point_change_to_the_top_eV": -0.03, "rev-vdW-DF2_prefactor_over_the_top_at_300_°C_per_s": "1.8e+12", "log10_rate_constant_per_s": {"rev-vdW-DF2": [4.1, 5.5, 6.5], "r²SCAN+rVV10": [2.8, 4.5, 5.6], "optB88-vdW": [4.5, 5.9, 6.9], "RPBE": [3.4, 4.9, 6.0], "range": [1.7, 1.4, 1.3], "range_without_RPBE": [1.7, 1.4, 1.3]}}}, "in_rev-vdW-DF2": {"apart": {"Si(CH3)(OCH(CH2N(CH3)2)(CH3))*": "Si to 3 Ni; N to 1 Ni", "dmap*": "O to 3 Ni; N to 1 Ni", "SiCH3*": "Si to 3 Ni"}, "along_the_path": {"before": {"eV_against_the_top_on_the_structures_mesh": -0.77, "parting_Si5–O6_Å": 1.72, "bonded": "Si to 4 Ni; O to 1 Ni; N to 1 Ni"}, "top": {"eV_against_the_top_on_the_structures_mesh": 0.0, "parting_Si5–O6_Å": 2.41, "bonded": "Si to 3 Ni; O to 1 Ni; N to 1 Ni"}, "after": {"eV_against_the_top_on_the_structures_mesh": -0.64, "parting_Si5–O6_Å": 3.92, "bonded": "Si to 3 Ni; O to 3 Ni; N to 1 Ni"}}, "at_the_top": {"bonds_to_the_slab_Å": {"Si5–Ni(s)": [2.15, 2.16, 2.35], "O6–Ni(s)": [1.98], "N16–Ni(s)": [2.15]}, "own_bonds_Å": {"C1–Si5": 1.88, "O6–C7": 1.43, "C7–C9": 1.53, "C7–C13": 1.53, "C13–N16": 1.5, "N16–C17": 1.48, "N16–C21": 1.48}, "bader_charge_e": 0.19, "bader_charges_e": {"C1": -0.71, "Si5": 1.36, "O6": -1.06, "C7": 0.51, "C9": 0.01, "C13": 0.27, "N16": -0.91, "C17": 0.28, "C21": 0.28}, "work_function_eV": {"clean": 5.33, "with_it": 3.5}, "d_band_centre_of_the_bonded_atoms_when_clean_eV": -1.46, "moment_of_the_cell_μB": {"clean": 41.45, "with_it": 40.23}, "largest_move_of_a_slab_atom_Å": 0.24, "wavenumbers_cm-1": "173i 67 70 85 91 125 141 159 169 192 214 217 227 234 241 299 312 339 354 361 450 477 496 539 699 705 728 800 828 886 909 974 1001 1032 1062 1077 1114 1144 1157 1200 1210 1253 1280 1325 1341 1355 1375 1389 1393 1396 1407 1416 1419 1425 1433 1437 1443 2808 2858 2868 2870 2897 2919 2935 2956 2982 2988 2994 3014 3016 3017 3021", "structure_Å": "C1 0.00 0.00 3.49; H2 0.16 0.97 3.98; H3 -1.03 -0.33 3.69; H4 0.70 -0.74 3.90; Si5 0.18 0.13 1.62; O6 2.56 0.50 1.77; C7 3.22 0.90 2.98; H8 2.42 1.16 3.70; C9 4.00 -0.29 3.53; H10 4.82 -0.55 2.84; H11 3.34 -1.16 3.61; H12 4.42 -0.07 4.52; C13 4.15 2.10 2.86; H14 5.01 1.85 2.19; H15 4.57 2.26 3.87; N16 3.60 3.41 2.39; C17 2.27 3.68 2.99; H18 2.33 3.61 4.10; H19 1.53 2.97 2.61; H20 1.96 4.69 2.71; C21 4.53 4.46 2.86; H22 4.20 5.44 2.48; H23 4.55 4.47 3.97; H24 5.54 4.26 2.48; Ni(s) -1.42 -0.68 0.09; Ni(s) -0.21 1.53 0.02; Ni(s) 1.04 -0.79 -0.12; Ni(s) 2.25 1.47 0.07; Ni(s) 3.52 3.58 0.24"}}, "run_times": ["a search for a fragment's poses with the learned potential PET-MAD (88 atoms): 594 s on 16 vCPUs (AMD EPYC).", "a search for a step's saddles with the learned potential PET-MAD (88 atoms): 2,232 s on 16 vCPUs (Intel Xeon).", "rev-vdW-DF2 search for a saddle and its ends in our DFT code, with the learned potential PET-MAD choosing the steps, 2 runs (88 atoms): 1,018 to 4,378 s each on 16 vCPUs (Intel Xeon).", "rev-vdW-DF2 relaxation of a slab in our DFT code (64 atoms): 78 s on 16 vCPUs (AMD EPYC).", "rev-vdW-DF2 single point on a slab in our DFT code, with a search for lower electronic states, 3 runs (64 to 88 atoms): 123 to 237 s each on 16 vCPUs (AMD EPYC).", "r²SCAN+rVV10 single point on a slab in our DFT code, with a search for lower electronic states, 2 runs (64 to 88 atoms): 859 to 1,153 s each on 16 vCPUs (AMD EPYC, Intel Xeon).", "optB88-vdW single point on a slab in our DFT code, with a search for lower electronic states, 2 runs (64 to 88 atoms): 306 to 463 s each on 16 vCPUs (Intel Xeon).", "RPBE single point on a slab in our DFT code, with a search for lower electronic states, 2 runs (64 to 88 atoms): 169 to 187 s each on 16 vCPUs (AMD EPYC, Intel Xeon).", "searches for saddles and their ends with a learned potential, and not DFT (88 atoms): 17 s on one shared H100.", "rev-vdW-DF2 force constants of an adsorbate by finite differences in our DFT code, 4 runs (88 atoms): 1,018 to 1,707 s each on 16 vCPUs (AMD EPYC, Intel Xeon)."]}